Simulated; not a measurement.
{"formula": "Rb2Ni(SeO4)2·6H2O", "space_group": "P2_1/c", "property": "magnetic ground state among collinear orders", "method": {"name": "r²SCAN+U (U = 2.4 eV on Ni)", "program": "dft", "known_error": "On oxides and halides with a U in our tests, it told rightly whether a magnet has a net moment or is an antiferromagnet in 158 of 184, missed measured ordered moments by 0.3 μB on average, and gave an order to 10 of 11 that really have none. Its competing phases and elements may have used any of our builds. Put on one zero, their energies agreed within 0.13 meV per atom in nine of ten, but about one magnetic run in fifty ended in another state."}, "notes": ["The moments are spins alone, and a site's is that within a sphere whose radius is about 0.4 of its atom's shortest bond.", "In our tests on oxides of divalent Mn or Ni, the gap in r²SCAN with a U was mostly too narrow, by up to 1.8 eV."], "caution": "Some of these results are doubtful; see the notes after them.", "structure": {"cell": {"a": 6.348, "b": 12.548, "c": 9.255, "beta": 105.22}, "sites": [["Rb", "4e", 0.343, 0.1553, 0.6359], ["Ni", "2a", 0, 0, 0], ["H", "4e", 0.0018, 0.6821, 0.6432], ["H", "4e", 0.0715, 0.5932, 0.7659], ["H", "4e", 0.0911, 0.1246, 0.2401], ["H", "4e", 0.3121, 0.0883, 0.2051], ["H", "4e", 0.3355, 0.5543, 0.4052], ["H", "4e", 0.3227, 0.6379, 0.5269], ["Se", "4e", 0.2693, 0.6369, 0.0945], ["O", "4e", 0.0269, 0.1078, 0.8339], ["O", "4e", 0.0378, 0.6802, 0.124], ["O", "4e", 0.1606, 0.1104, 0.1592], ["O", "4e", 0.2233, 0.5643, 0.9417], ["O", "4e", 0.294, 0.5625, 0.4995], ["O", "4e", 0.4029, 0.5627, 0.2364], ["O", "4e", 0.4252, 0.7395, 0.0811]], "relaxed_in": "r²SCAN+U (U = 2.4 eV on Ni)", "starting_structure": "a measured one from the Crystallography Open Database"}, "values": {"magnetic_order": "ferromagnetic", "kind_of_order_is_decided_in_this_method": false, "net_moment_μB_per_formula_unit": 2.0, "magnetisation_T": 0.066, "site_moments_μB": {"Ni": 1.74}}, "ground_state": {"method": "r²SCAN+U", "program": "dft", "energy_above_hull_meV_per_atom": 0}, "notes_on_the_results": {"notes": ["The lowest orders that were compared lie within 1 meV per magnetic atom of each other, so in this method the crystal would order only below about 10 K, if at all, unless other pairs of spins couple more strongly.", "The magnetic order is undecided, since the lowest states are too close to rank with confidence. One of them has opposed spins and no net moment, and the values are for another.", "This is the lowest state found from seven collinear starts. With the full k-points, and relaxed only where that promised a gain, the best other state, in which the share of Ni–Ni pairs that are opposed is none at 6.35 Å and all at 7.80 Å, lies within 0.1 meV per Ni of it."]}}